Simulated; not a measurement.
{"formula": "AuGeS", "space_group": "Amm2", "property": "plasma frequency and Fermi velocity", "method": {"name": "r²SCAN", "program": "The DFT code and BoltzTraP2 26.3.1", "known_error": "In our tests on 28 metals, its plasma frequencies missed the measured ones by 13% in the median and were mostly too high, most of all in the magnets Fe and FeSn, at 1.7 and 2.6 times the measured."}, "notes": ["BoltzTraP2 interpolated the bands from 516 irreducible k-points. The sums over the Fermi surface are at 300 K, without spin–orbit coupling. The plasma frequency is Drude's, unscreened. All electrons are taken to have one mean free path λ, which isn't calculated. Correlations that make electrons heavier are left out."], "values": {"plasma_frequency_eV": 4.97, "rms_fermi_velocity_1e5_m_per_s": 7.5, "resistivity_times_mean_free_path_1e-16_ohm_m2": 16.3, "lowest_plasma_frequency_eV": 3.33, "highest_plasma_frequency_eV": 6.01, "resistivity_times_mean_free_path_along_best_axis_1e-16_ohm_m2": 11.8, "resistivity_times_mean_free_path_along_worst_axis_1e-16_ohm_m2": 32.3}, "structure": {"cell": {"a": 3.918, "b": 3.377, "c": 9.887}, "sites": [["Au", "2a", 0, 0, 0], ["Ge", "2b", 0.5, 0, 0.1534], ["S", "2b", 0.5, 0, 0.8153]], "relaxed_in": "r²SCAN", "starting_structure": "a calculated one from the Alexandria database"}, "ground_state": {"method": "r²SCAN", "program": "dft", "energy_above_hull_meV_per_atom": 92, "magnetic_order": "none"}, "notes_on_the_results": {"notes": ["The plasma frequency is 6.01 eV along a, 5.18 along c and 3.33 along b, with a root mean square of 4.97. On their own k-mesh, these sums have 0.37 states per eV and atom at the Fermi level.", "The resistivity times λ is 11.8 × 10⁻¹⁶ Ω m² along a, 14.8 along c and 32.3 along b, with a harmonic mean of 16.3."]}, "run_times": {"this_property": ["r²SCAN single point with band energies, 3 runs (3 atoms, 672 k-points): from 20 s (bands at 204 k-points) to 23 s (bands at 320 k-points) on 4 vCPUs (Intel Xeon), summing to 65 s.", "BoltzTraP2, band interpolation and Boltzmann transport, 2 runs (3 atoms, 1 band): 5 s (516 irreducible k-points) and 6 s (204 irreducible k-points) on 4 vCPUs (AMD EPYC).", "Together these used 5.1 vCPU-minutes."]}}